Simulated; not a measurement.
{"formula": "La2IrAl3", "space_group": "P6_3/mmc", "property": "magnetic ground state among collinear orders", "method": {"name": "r²SCAN", "program": "dft", "known_error": "On metals with no moment on V to Ni or in an f shell in our tests, it told rightly whether a magnet has a net moment or is an antiferromagnet in 4 of 7, gave moments to 7 of 18 that have no magnetic order, and made weak magnets' moments several times too large. Its competing phases and elements may have used any of our builds. Put on one zero, their energies agreed within 0.13 meV per atom in nine of ten, but about one magnetic run in fifty ended in another state."}, "notes": ["The moments are spins alone, and a site's is that within a sphere whose radius is about 0.4 of its atom's shortest bond.", "The values with spin–orbit coupling rest on a further run, with no atom moved and the spins started along c. All the others leave it out.", "The polarisation is averaged over about 0.1 eV."], "caution": "Some of these results are doubtful; see the notes after them.", "values": {"magnetic_order": "ferromagnetic", "kind_of_order_is_decided_in_this_method": false, "net_moment_μB_per_formula_unit": 0.26, "magnetisation_T": 0.024, "site_moments_μB": {"La": 0.05}, "spin_polarisation_at_fermi_level_percent": 47, "with_spin_orbit": {"net_spin_moment_μB_per_formula_unit": 0.22}, "without_it_on_the_same_k_points": {"net_spin_moment_μB_per_formula_unit": 0.23}, "list_of_orders": [{"order": "parallel spins", "energy_meV_per_magnetic_atom": 0}, {"order": "no moments", "energy_meV_per_magnetic_atom": 6.3}]}, "structure": {"cell": {"a": 5.814, "c": 8.687}, "sites": [["La", "4f", "1/3", "2/3", 0.0442], ["Ir", "2a", 0, 0, 0], ["Al", "6h", 0.8461, 0.6922, 0.25]], "relaxed_in": "r²SCAN", "starting_structure": "a calculated one from the Alexandria database"}, "ground_state": {"method": "r²SCAN", "program": "dft", "energy_above_hull_meV_per_atom": 20}, "notes_on_the_results": {"notes": ["By their coarse meshes of k-points, the list's energies can be several meV off.", "The magnetic order is undecided, since the lowest states are too close to rank with confidence. The values are for one of them. DFT often gives a metal weak moments that the real one lacks, so this one's may not be real.", "No state is clearly lower than this one, of those found from seven collinear starts. The list's distances and energies, per La, are from rougher runs with fewer k-points, on the structure relaxed from parallel spins. With the full k-points, and relaxed only where that promised a gain, the best other state lies 2.0 meV per La higher. One rougher run, whose opposed spins are slight within the atomic spheres, ended 1.6 meV per La above parallel spins, and isn't counted among the other states."]}}